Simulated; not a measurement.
{"film": "amorphous In–Zn oxide (In:Zn = 1:2)", "defect": "an oxygen vacancy", "series": "Oxygen vacancies in amorphous In–Zn oxide (In:Zn = 1:2), from site to site", "method": "Plane-wave PAW DFT in our DFT code, at the one k-point (¼, ¼, ¼) and at the film's own fixed lattice. r²SCAN found the structures, with the middle of a smooth cutoff at 330 eV in the searches and then at 540 eV. HSE06, DD-PBE0 and HISS are single points at those structures, at 510 eV. DD-PBE0 has 1/ε∞ = 0.249 of exact exchange, by the film's calculated ε∞, and HISS is a double range-separated hybrid. An even number of electrons was relaxed without spin, and then tested for a lower magnetic state in r²SCAN, but in the hybrids only at saddles with a narrow gap. \"HSE06, relaxed\" is no single point, but has each structure converged again in HSE06. At each charge DFT relaxed starting structures about the site, and for a full shell that stayed there a learned potential proposed more. The lowest form at the site was taken, which needn't be the lowest in the cell. Where hops were searched, it then settled, step by step, into any lower minimum that it reaches with its electrons kept, either over less than 0.2 eV or, if that minimum is no hop away, by a way no higher than its lowest hop. Values are for the settled form unless they say otherwise. A vacancy lies at that O site of the perfect film which is left over when all O are matched to those by the least movement, so it can move while trapped electrons stay on some of the same metals. An ionised one often settles at another site, and its main level then includes that move. Annealing, which wasn't done, would let an ionised one find lower sites and the glass close up further about it, and so raise its levels. A formation energy has the Fermi level at the conduction edge, counts O from ½O₂ and H from ½H₂ at rest, and has Kumagai and Oba's correction for a charge's images. A level (q/q′) is the Fermi level at which those charges tie. Levels are counted from the same method's conduction edge in the perfect cell, with its atoms at rest, so a negative one is in the gap and a positive one in the band. That edge is at Γ, from a 2×2×2 mesh. Electrons that spread over more than a quarter of the atoms are the band's, and give no value. Atoms' shares and charges, lengths and harmonic wavenumbers are r²SCAN's. A free energy adds the ideal gas and three modes for each atom that comes or goes, and no other change in the film's vibrations or edges. To see whether the glass itself had relaxed, each full shell's form was undone, with any missing O put back in the best of up to 25 holes. A form one hop away wasn't, and may include such a gain. It's the end of one of the lowest few hops, and others may end lower. In, Ga and Zn count as bonded to O within 2.65, 2.35 and 2.5 Å, and to H within 2.45, 2.2 and 2.25. A bond to O is broken or made if it passes that by 0.15 Å on both sides. Coordinates are in Å from the O, the vacant site, the H or the middle of two H.", "film's_making": "The film is modelled by 7 cubic, periodic and stoichiometric cells of 156 atoms, with no surface and no hydrogen of their own. A learned potential cooled each from a melt, at 10 K/ps from 1,900 to 700 K, at no pressure. 1 more of this film's cells was dropped for beginning to crystallise. r²SCAN relaxed the cells to zero pressure, though a cube keeps a shear stress of about 1 GPa, and aged them: it put a vacancy (neutral, and +2) or a proton at each O, or a hydride beside each metal atom, relaxed, undid that and relaxed again, and kept any form that was over 0.04 eV lower with no O–O or metal–metal bond. A wider search can still find lower ones. A sputtered or ALD film isn't made so, and its structure may differ.", "known_errors": "At 34 sites r²SCAN's search was repeated with twice the effort and another seed. Of their 60 forms, 49 kept their energy within 0.05 eV. Seven came out lower, by up to 0.4 eV (about 30% of r²SCAN's gap), and four higher, by up to 0.75. Forms in five compositions were relaxed again in cells eight times as large, in r²SCAN at the lower cutoff and with no new search. Some bare vacancies then gave their electrons to the band, and fell by 0.4 to 1.5 eV (30% of r²SCAN's gap or more), so the small cell can hold forms that a film wouldn't. They were all three neutral ones whose filled level lay within 0.3 eV of the conduction edge, three of 13 from there to 0.7, and seven of nine at +1 within 0.6, but none of 13 deeper forms. With electrons kept at the defect, 39 levels moved by 0.05 eV (root mean square; 4% of that gap), and 81 formation energies by 0.06, but 20 others, in which more than five atoms move over 0.5 Å, by 0.18 (15%). At the same structures, 16 r²SCAN levels differed in VASP by 0.04 eV, and 40 formation energies by 0.07 (root mean squares; 3 and 5% of the gap). From each method's conduction edge, 29 levels lay on average 0.57 eV higher in r²SCAN than in the RPA with G₀W₀'s edge, and 0.40 higher in HSE06 (19 and 14% of G₀W₀'s gap). DD-PBE0's and HISS's differed from the RPA's by 2 and 5% of it (root mean squares), though their gaps are 17% wider. Where the ionised vacancy barely stays at its site, how far it settles depends on the search. ", "lab_check": "We found no measured thermodynamic level or formation energy of this defect in an amorphous film, so those and their trends with composition are unchecked. In crystalline ZnO, each method makes the vacancy deep, with no stable +1 charge, as is observed. Its filled level's depth there was 32% (1.0 eV) less than its absorption peak's energy in HSE06, which misses our bar of 0.8 eV, and 9 to 11% less in DD-PBE0 and HISS. With no bar set, 53 neutral vacancies' filled levels in amorphous InGaZnO₄ were compared with the mean optical depths of states in two sorts of transistor, which were put down to vacancies only by comparison with DFT. On average HSE06's were 17 and 31% too shallow, DD-PBE0's 36 and 13% too deep, and HISS's within 15%. HSE06's gap of amorphous InGaZnO₄ is 21% under measured ones, and DD-PBE0's and HISS's are 8 to 9% over.", "cell": {"atoms": "In24 Zn48 O84", "side_Å": 12.44, "film's_density_g/cm³": 6.17}, "site": "cell 7, site 140 (In2Zn2), an O that was chosen at random, apart from its cell's others", "that_O_in_the_perfect_film": {"its_metals_(and_how_many_O_each_has)": "Zn at 1.95 Å (4 O), Zn at 1.98 Å (4 O), In at 2.17 Å (6 O), In at 2.28 Å (6 O)", "Bader_charge_e": -1.3, "electron's_potential_energy_over_the_mean_at_O_eV": 0.41, "atoms_within_3.5_Å_xyz": "O 0.00 0.00 0.00; Zn -1.44 1.28 0.29; Zn 1.82 0.75 -0.26; In 0.66 -1.17 1.70; In -0.40 -0.33 -2.22; O 1.32 0.92 -2.10; O -1.08 -2.26 1.18; O 2.72 -0.34 1.00; O -1.45 1.71 -1.88; O -2.83 0.11 0.89; Zn 0.23 2.54 -1.59; O -0.44 0.20 3.04; O 1.41 2.76 0.12; O 0.65 -2.24 -2.06; Zn -0.10 -3.13 -0.40; Zn -2.64 -1.77 0.01; O -2.24 -1.38 -1.94; O -1.32 2.73 1.61; O 1.53 -3.01 0.82"}, "cell's_gap_eV": {"r²SCAN": 0.93, "HSE06": 2.03, "DD-PBE0": 2.71, "HISS": 2.93, "HSE06, relaxed": 2.07}, "calculated_static_permittivity_in_the_correction": 14.1, "charges": [{"charge": "+2", "starting_structures": "29, of which 1 went to another place or bonding", "film's_change": {"furthest_move": "Zn by 1.52 Å", "move_over_0.5_Å": "9 Zn, 11 O and 2 In", "bonds_broken": "6 In–O and 8 Zn–O", "bonds_made": "2 In–O and 11 Zn–O"}, "atoms_within_3.5_Å_xyz": "O 0.94 0.58 -1.97; In 0.85 -1.13 1.88; O -0.86 -1.96 1.03; Zn 2.35 0.66 -0.64; Zn 0.09 2.28 -1.50; O 2.60 -0.50 0.84; In -0.39 -0.89 -2.63; O 1.34 2.50 0.10; Zn -2.59 -1.37 0.22; O -2.24 -1.19 -1.66; O -0.33 0.21 3.03; Zn -2.28 2.03 0.27; O -2.84 0.35 1.11; O -1.79 1.88 -1.74; Zn -0.05 -3.23 -0.30; O 0.73 -2.54 -1.93", "formation_energy_eV": {"r²SCAN": 1.15, "HSE06": 1.19, "DD-PBE0": 1.8, "HISS": 2.07, "HSE06, relaxed": 1.23}, "of_which_the_images'_correction_in_r²SCAN_eV": 0.31}, {"charge": "+1", "starting_structures": "2, of which 2 gave electrons to the conduction band", "no_form": "r²SCAN found none here, and the hybrids weren't tried."}, {"charge": "0", "starting_structures": "44, of which 22 gave electrons to the conduction band", "trapped_electrons": {"of_the_highest_filled_level": "Zn with 3 O has 16% (and gains 0.45 e), Zn with 3 O has 15% (and gains 0.45 e), In with 5 O has 5% (and gains 0.24 e)", "closest_of_those_metals": "Zn–Zn at 2.51 Å, against 3.34 in the perfect film"}, "film's_change": {"furthest_move": "Zn by 0.79 Å", "move_over_0.5_Å": "2 Zn", "bonds_broken": "1 Zn–O", "bonds_made": "1 In–O and 1 Zn–O"}, "atoms_within_3.5_Å_xyz": "Zn 1.37 0.71 0.03; Zn -0.98 0.96 0.85; In 0.77 -1.20 1.76; O 1.27 0.73 -1.91; In -0.42 -0.38 -2.50; O -0.99 -2.17 1.12; O -2.71 0.12 0.92; Zn 0.13 2.43 -1.55; O 2.76 -0.34 0.95; O -0.48 0.23 3.02; O 0.65 -2.23 -2.04; O 1.37 2.78 0.15; O -1.38 1.58 -2.31; Zn -2.62 -1.74 -0.01; Zn -0.05 -3.16 -0.41; O -2.21 -1.37 -1.94; O -1.28 2.71 1.73", "trapped_electrons'_Kohn–Sham_level_eV": {"r²SCAN": -0.31, "HSE06": -0.87, "DD-PBE0": -1.51, "HISS": -1.35, "HSE06, relaxed": -0.87}, "formation_energy_eV": {"r²SCAN": 3.34, "HSE06": 3.13, "DD-PBE0": 3.15, "HISS": 3.53, "HSE06, relaxed": 3.13}}], "level_(+2/0)_from_the_conduction_edge_eV": {"r²SCAN": 1.1, "HSE06": 0.97, "DD-PBE0": 0.67, "HISS": 0.73, "HSE06, relaxed": 0.95}, "stable_charge_at_the_conduction_edge,_before_any_hop": {"r²SCAN": "+2", "HSE06": "+2", "DD-PBE0": "+2", "HISS": "+2", "HSE06, relaxed": "+2"}, "those_methods_agree_on_it": true, "notes": ["At charge +2, the film doesn't go back once the defect is undone, but in r²SCAN stays 0.07 eV over where it began."], "note_on_the_runs": "A run of rough relaxations has up to four, with the time of all and the steps of the longest.", "run_times": ["rough r²SCAN relaxations of a search, in our DFT code, 27 runs (155 to 156 atoms): 86 to 741 s each on 8 vCPUs (AMD EPYC, Intel Xeon).", "relaxations with a learned potential, and not DFT, 2 runs (155 atoms): 6 s each on one shared H100.", "rough r²SCAN relaxations of a search, in our DFT code, 9 runs (155 to 156 atoms): 150 to 1,814 s each on 4 vCPUs (AMD EPYC, Intel Xeon).", "r²SCAN relaxation and single point, in our DFT code, 3 runs (155 to 156 atoms): 134 to 211 s each on 8 vCPUs (AMD EPYC).", "single points in HSE06, DD-PBE0, HISS, with the search for lower states, in our DFT code, 2 runs (155 atoms): 37 to 52 s each on one H100.", "HSE06 relaxation and single point, in our DFT code (155 atoms): 509 s on 16 vCPUs (Intel Xeon).", "HSE06 relaxation and single point, in our DFT code (155 atoms): 20 s on one H100.", "the molecule O₂ in each method, in our DFT code (2 atoms): 65 s on one H200.", "r²SCAN force constants by finite differences, in our DFT code (156 atoms): 170 s on 8 vCPUs (AMD EPYC).", "rough r²SCAN relaxations of a search, in our DFT code (156 atoms): 7 s on one H200.", "r²SCAN relaxation and single point, in our DFT code (156 atoms): 11 s on one H200.", "single points in HSE06, DD-PBE0, HISS, with the search for lower states, in our DFT code (156 atoms): 33 s on one H200.", "HSE06 relaxation and single point, in our DFT code (156 atoms): 19 s on one H200.", "single points in r²SCAN, HSE06, DD-PBE0, HISS, with the search for lower states, in our DFT code (156 atoms): 95 s on one H200.", "single points in HSE06, with the search for lower states, in our DFT code (156 atoms): 31 s on one H200."]}